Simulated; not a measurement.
{"formula": "Sc3GeS2", "space_group": "Immm", "property": "Raman spectrum", "method": {"name": "harmonic modes at Γ, from force constants by perturbation theory in r²SCAN", "program": "The DFT code, with our own scripts for the modes and their symmetries", "known_error": "In our tests on 8 metals, half of 23 measured Raman lines were met within 2.1%, but three were 13 to 15% off."}, "notes": ["Only a few kinds of bond are examined in naming a mode's motion, so it may also stretch others.", "The lines' areas aren't calculated.", "The k-points can move a metal's low modes far: in our tests a denser mesh raised one by half in one metal, and made a large imaginary one real in another."], "caution": "Some of these results are doubtful; see the notes after them.", "structure": {"cell": {"a": 3.76, "b": 5.318, "c": 11.309}, "sites": [["Sc", "2a", 0, 0, 0], ["Sc", "4i", 0, 0, 0.3337], ["Ge", "2d", 0.5, 0, 0.5], ["S", "4j", 0.5, 0, 0.1669]], "relaxed_in": "r²SCAN", "starting_structure": "a calculated one, made by putting other elements into a structure from the Materials Project or the Crystallography Open Database and relaxing it with the learned potential PET-OMat"}, "values": {"lines_allowed_by_symmetry": 6, "strongest_line_cm-1": null, "strongest_line_percent_of_area": null, "strongest_line_efficiency_1e-9_per_cm_per_sr": null, "total_efficiency_1e-9_per_cm_per_sr": null, "lines": [{"frequency_cm-1": 159, "symmetry": "B3g", "kinetic_energy_and_motion": "Sc 78%, S 22%"}, {"frequency_cm-1": 193, "symmetry": "B2g", "kinetic_energy_and_motion": "Sc 94%; stretches Sc–Ge"}, {"frequency_cm-1": 223, "symmetry": "Ag", "kinetic_energy_and_motion": "Sc 82%, S 18%; stretches Sc–Ge"}, {"frequency_cm-1": 252, "symmetry": "B2g", "kinetic_energy_and_motion": "S 94%; stretches Sc–S"}, {"frequency_cm-1": 282, "symmetry": "B3g", "kinetic_energy_and_motion": "S 78%, Sc 22%; stretches Sc–S"}, {"frequency_cm-1": 290, "symmetry": "Ag", "kinetic_energy_and_motion": "S 82%, Sc 18%; stretches Sc–S"}], "optical_modes_by_where_symmetry_allows_them": {"Raman": "2Ag + 2B2g + 2B3g", "infrared": "3B1u + 3B2u + 3B3u"}}, "ground_state": {"method": "r²SCAN", "program": "dft", "energy_above_hull_meV_per_atom": 0, "magnetic_order": "none"}, "notes_on_the_results": {"notes": ["In r²SCAN the crystal has no gap, so any laser would be in resonance.", "A separate calculation of its harmonic spectrum, by frozen waves, found no imaginary mode at its own wavevectors."]}, "run_times": {"this_property": ["r²SCAN DFPT Γ-point phonons with their ground state (6 atoms, 960 k-points): 6.6 min on 16 vCPUs (Intel Xeon)."]}}